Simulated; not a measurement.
{"formula": "La3AcH8", "space_group": "Pm-3m", "property": "optical response and colour of a metal", "method": {"name": "r²SCAN", "program": "dft", "known_error": "In our tests on 21 metals, its reflectance near 633 nm missed the measured one by 4 percentage points in the median, but by 19 to 28 in copper, TiN and AuAl₂, and in an earlier test by 38 in VN."}, "notes": ["The spectrum is that of independent particles, without local fields or spin–orbit coupling. The free electrons' damping isn't calculated, but taken as 0.1 eV. The transitions between bands are smeared by 0.1 eV, and their lifetimes, which would smooth peaks and dips, are left out.", "A reflectance is a flat surface's at normal incidence, and the colour is that of its mirror reflection in daylight. They and ε are means over polarisations. The film is free-standing and has that mean ε, and the sunlight is AM1.5G. The sphere is far smaller than the wavelength, and a value for a range is a mean over photon energy.", "r²SCAN misplaces the f levels of La, so the transitions from or to them are unreliable.", "The lowest plasmon is taken as the first energy at which ε₁ rises through zero with an ε₂ under 2, or under 5 if that zero is sharp. The strongest peak of energy loss can lie far higher."], "structure": {"cell": {"a": 5.728}, "sites": [["La", "3c", 0, 0.5, 0.5], ["Ac", "1a", 0, 0, 0], ["H", "8g", 0.2565, 0.2565, 0.2565]], "relaxed_in": "r²SCAN", "starting_structure": "a calculated one from the Alexandria database"}, "values": {"unscreened_plasma_energy_of_free_electrons_eV": 3.92, "lowest_plasmon_eV": 1.35, "interband_onset_eV": null, "width_of_clear_window_above_plasmon_eV": 0.23, "reflectance_percent": {"450 nm": 15, "550 nm": 38, "633 nm": 37, "650 nm": 35}, "permittivity_at_633_nm": {"ε1": 3.5, "ε2": 10}, "interband_ε2": {"0.5 eV": 0.31, "0.75 eV": 0.06, "1 eV": 0.05, "1.25 eV": 0.03, "1.5 eV": 0.35, "2 eV": 9.7, "3 eV": 2.6, "5 eV": 5.6}, "colour_CIELAB": {"L*": 65, "a*": -2, "b*": 32, "C*": 32}, "sunlight_absorbed_by_an_opaque_piece_percent": 59, "daylight_through_a_10_nm_film_percent": 56, "absorption_of_a_small_sphere_in_water_um2_per_um3": {"400 to 700 nm": 24, "700 to 1350 nm": 20}, "mean_interband_ε2_from_800_to_2500_nm": 0.11}, "ground_state": {"method": "r²SCAN", "program": "dft", "energy_above_hull_meV_per_atom": 3, "magnetic_order": "none"}, "notes_on_the_results": {"notes": ["With the transitions between bands, the lowest plasmon lies at 1.35 eV, where the mean ε₁ rises through zero and ε₂, with the free electrons' part, is 0.66.", "Up to 8 eV, the mean ε₂ of the transitions between bands has local peaks of 9.7 at 2.0 eV and 6.5 at 5.4 eV. It is already over 1 at 0.3 eV, the lowest energy that is looked at, so no onset is given. But it falls under 1 higher up. Counting only energies below 5 eV, it stays there longest from 0.37 eV, and that stretch ends at 1.58 eV. It stays under 1 from the plasmon up to 1.58 eV, which is a clear window of 0.23 eV.", "Between 0.5 and 5 eV, a small sphere of it in water absorbs with its most prominent peak at 1.18 eV, where its cross-section for each volume is 128 μm² per μm³ and ε is −3.4 + 0.96i. The sphere's plasmon needs ε₁ near −3.5 and a small ε₂."]}, "run_times": {"this_property": ["r²SCAN single point with independent-particle optics (12 atoms, 500 k-points, 105 empty bands, k·p interpolation between the k-points): 7.3 min on 4 vCPUs (AMD EPYC)."]}}